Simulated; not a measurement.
{"subject": "A step of wet etching: the Sn–O bond of Sn(OH)–OSnOH, attacked in water by water, with 3 further water molecules", "context": "The cluster is a free molecule that stands for one site of SnO, with no lattice to hold it. A metal starts with at most four neighbours here, fewer than it has in many solids, and so may react far more easily than its film. Its levels include its uptake of water, which is taken to be fast, so they aren't like for like with a nonmetal's. It can take up only the case's own few waters, which it shares with any second metal, so it may still have too few. The etchant is met in rinses and every aqueous bath. Clusters and etchants are crossed systematically, so this needn't be a workable etch, and one step's rate isn't a film's etch rate.", "cluster_smiles": "[OH][Sn][O:2][Sn:1][OH]", "etchant_smiles": "[OH2:3]", "numbered_atoms": "1 is the centre, 2 leaves it, and 3 or an atom like it attacks. Protons on N, O, S and halogens are free to move, so the names are of the starting forms.", "total_charge": 0, "method": {"search": "A learned potential (OrbMol-v2), with a correction for the solvent that we fitted to DFT, searched at random for the complexes, intermediates and saddles, with protons passing directly or by way of the other molecules. It kept only paths on which the named etchant breaks the named bond, though a water may bind the centre too, and which leave the cluster's other bonds whole. So an attack by another of the molecules, on another bond or on a capping group may be faster. It also left out structures with a further bridge to a metal, which can be much lower. Most of that search ran on a quicker network that we taught to copy the potential, which then refined the lowest. A second search tried more of the waters on each metal, and other ways of sharing them and their protons, at the minima and saddles of the likelier paths, and a third did so again at those that then seemed to decide the barrier. DFT converged those that seemed clearly lower, and ωB97M-V chose among them. B3LYP-D4 binds each of a metal's ligands about 10 kJ/mol more weakly than ωB97M-V. That, and its liking for H₃O⁺, were then allowed for in choosing those forms, the paths and the side wells. All structures are closed shells, so no path by way of radicals, or of the solid's own electrons and holes, was searched.", "structures_and_vibrations": "B3LYP-D4 in PySCF, in a C-PCM continuum of water with SMD's radii (but at least 2 Å for metals), then converged the lowest candidates, followed each saddle downhill to both its ends by relaxations in short steps, and gave the vibrations, by differences of its forces. Its basis is def2-SVP on H to F, and def2-TZVP on heavier atoms without the main groups' f functions, with diffuse functions on N, chalcogens and halogens. Every structure, vibration and energy here is from DFT or beyond. ", "energies": "Final energies are single points by PySCF, in the def2-TZVPD basis with density fitting, in SMD's continuum of water at 25 °C, with SMD18's radii for Br and I and at least 2 Å for each metal. Elements past Kr have def2's scalar-relativistic core potentials, and there is no other relativity, no spin–orbit coupling and no counterpoise correction. The second continuum is C-PCM, with 1.2 times the van der Waals radii (1.32 Å for H, and at least 2.4 Å for metals) and no surface tensions. The values in a vacuum are on the same structures. There most ions with two or more negative charges don't bind their last electrons, which only the basis holds in. CCSD(T) is a composite estimate of its basis limit in a vacuum, with ωB97M-V's solvation energy added: Hartree–Fock in quadruple zeta, MP2's correlation extrapolated from triple and quadruple zeta (both by PySCF), and Psi4's DLPNO-CCSD(T) less its local MP2 in triple zeta, with its normal cut-offs, but for a tight one on pairs and looser ones on triples. The bases are jun-cc-pV(n+d)Z for H, B to F and Al to Cl, cc-pwCVnZ for the d block, and aug-cc-pwCVnZ less its highest diffuse shell for the heavier p block, with core potentials from Cu on. The d block's outer cores and the heavier p block's d shells are correlated, and other cores are frozen. On 14 small reactions of ours, the local approximation was 0.014 eV (0.6% of their mean size) from canonical CCSD(T) on average, and at most 0.04 eV (3%), and bound every complex a little too weakly.", "charges_and_bond_orders": "Charges, Wiberg's bond orders (both in intrinsic atomic orbitals) and frontier levels are ωB97M-V's in SMD. Atoms are numbered by their lines in that point's own structure, and angles are in degrees.", "free_energies": "A free energy adds to each method's energy the zero-point and thermal terms of a rigid rotor and harmonic oscillator, with Grimme's free-rotor entropy for soft modes, at 1 mol/L. Each state is the lowest arrangement that was found for it, with no symmetry number or entropy of conformers, so values are for one bond. Changes of conformer and of hydrogen bonds, the moves of protons away from an intermediate's centre or within the reactants' and products' complexes, and a metal's uptake of water are all taken to be fast.", "barriers_and_rates": "The barrier is the largest rise in free energy along the path, from the separate reactants, their complex, or any intermediate that is reached before that rise's top. B3LYP-D4, with estimated thermal terms, judges which minima off the path are so reached. But where such a minimum seemed deep enough to raise the barrier, and its way in lay within about 30 kJ/mol of that top, ωB97M-V at 25 °C settles it for all methods. Every method's barrier is along the path that is lowest by ωB97M-V, which needn't be its own lowest. Rates are Eyring's, with no tunnelling or recrossing. The continuum is that of pure water at 25 °C at every temperature, which is a rough stand-in for a hot or concentrated bath, and its own entropy is counted in the energy. Bringing molecules together costs a gas's entropy here, so a barrier from the separate reactants probably grows too fast with temperature, by roughly 15 kJ/mol in 100 K, and these rates give no reliable activation energy."}, "known_errors": "These calculations missed their check against measurements, in every method. On 31 measured rates of molecules in water, ωB97M-V's barriers are 13 kJ/mol (17%) off on average, which is over a hundredfold in rate. It orders 49 of 53 clearly different pairs of molecules' rates rightly, but its differences are about as far off as the measured ones are large. Against 19 etch rates of Si, Ge and their compounds, each taken as one site's barrier, it's 27 kJ/mol (30%) off, and orders only 16 of 21 clear pairs rightly, so it doesn't predict selectivities. Its 22 activation energies are 30 kJ/mol (51%) too low on average. No molecule tested an oxidation, fluoride's attack on Si, or any bond of Si or Ge but Si–O, and nothing tested HfO₂, ZrO₂, a low-k film or any III–V compound but AlN. For metals, ωB97M-V's barriers are 15 kJ/mol (29%) too low on average for eight exchanges on dissolved Al and Ga. Against nine etch rates of metals' oxides they are 44 (54%) too low, and order only 8 of 14 clear pairs rightly. In our own tests, three new searches in place of the one, with an earlier and less thorough way of following them up, moved 102 barriers by 4 kJ/mol (6%) on average, 13 of them by over 10, and by at most 26. Converging and vibrating the structures again in a triple-zeta basis on every atom moved 21 smaller cases' barriers by 1.2 kJ/mol (1.4%) on average, and by at most 4. The forces leave out the grid's response. Adding it, on a finer grid, moved 34 structures' free energies by 0.3 kJ/mol on average (0.4% of a typical barrier), and by at most 3.", "separate_reactants": {"about": "The zero of every level is the cluster alone at 1 mol/L, and the etchant together with its waters at 13.8 mol/L, which is pure water's 55.3 shared among such clusters, each in the continuum. Its metal has taken up no more water there, so the other levels include any that it then binds.", "cluster": {"centre": "Sn4", "centre's_charge": 1.14, "centre's_neighbours": [{"atoms": "Sn4–O3", "group": "O(Sn), which leaves", "length_ang": 2.017, "bond_order": 0.79, "charge": -1.06, "hydrogen_bonds_accepted": 0}, {"atoms": "Sn4–O5", "group": "OH", "length_ang": 2.084, "bond_order": 0.65, "charge": -0.94, "hydrogen_bonds_accepted": 1, "angle_from_the_leaving_atom": 92}], "highest_filled_eV": -8.803, "lowest_empty_eV": 0.065}, "etchant_with_its_waters": {"molecules": "4 H₂O", "highest_filled_eV": -11.552}}, "mechanism": "hydrolysis, in which the metal's uptake of water isn't counted as a step of its own", "lowest_path_found": [{"point": "the reactants' complex", "molecules": "Sn₂H₆O₅ + 2 H₂O", "free_energy_at_25_C_kJ_per_mol": {"ωB97M-V": -76.0, "PBE0-D3(BJ)": -75.6, "r²SCAN-D4": -88.1, "LC-ωPBE-D3(BJ)": -78.3, "ωB97M-V in C-PCM": -91.1}, "energy_without_thermal_terms_by_ωB97M-V_kJ_per_mol": -133.9, "centre": "Sn4", "centre's_charge": 1.08, "centre's_neighbours": [{"atoms": "Sn4–O3", "group": "OH(Sn), which leaves", "length_ang": 2.221, "bond_order": 0.43, "charge": -0.86, "hydrogen_bonds_accepted": 0}, {"atoms": "Sn4–O5", "group": "OH", "length_ang": 2.125, "bond_order": 0.56, "charge": -0.91, "hydrogen_bonds_accepted": 1, "angle_from_the_leaving_atom": 88}, {"atoms": "Sn4–O8", "group": "OH", "length_ang": 2.12, "bond_order": 0.56, "charge": -0.88, "hydrogen_bonds_accepted": 2, "angle_from_the_leaving_atom": 87}]}, {"point": "held point 1", "what": "No lower saddle was found for this part, in which Sn4–O3 breaks. In its place this is the structure relaxed with O3–Sn4 held apart, from which DFT falls to the bonded side when it's let go.", "force_left_on_that_bond_eV_per_ang": 0.04, "free_energy_at_25_C_kJ_per_mol": {"ωB97M-V": -52.9, "PBE0-D3(BJ)": -51.6, "r²SCAN-D4": -64.2, "LC-ωPBE-D3(BJ)": -56.8, "ωB97M-V in C-PCM": -70.2}, "energy_without_thermal_terms_by_ωB97M-V_kJ_per_mol": -97.2, "centre": "Sn4", "centre's_charge": 1.09, "centre's_neighbours": [{"atoms": "Sn4–O3", "group": "OH(Sn), which leaves", "length_ang": 3.649, "bond_order": 0.04, "charge": -0.98, "hydrogen_bonds_accepted": 0}, {"atoms": "Sn4–O5", "group": "OH", "length_ang": 2.116, "bond_order": 0.59, "charge": -0.94, "hydrogen_bonds_accepted": 1, "angle_from_the_leaving_atom": 152}, {"atoms": "Sn4–O8", "group": "OH₂", "length_ang": 2.298, "bond_order": 0.36, "charge": -0.76, "hydrogen_bonds_accepted": 0, "angle_from_the_leaving_atom": 77}, {"atoms": "Sn4–O9", "group": "OH", "length_ang": 2.119, "bond_order": 0.56, "charge": -0.9, "hydrogen_bonds_accepted": 1, "angle_from_the_leaving_atom": 72}], "other_imaginary_modes_counted_as_real_per_cm": ["18i"]}, {"point": "the products' complex", "molecules": "2 SnH₄O₃ + H₂O", "free_energy_at_25_C_kJ_per_mol": {"ωB97M-V": -60.4, "PBE0-D3(BJ)": -61.4, "r²SCAN-D4": -74.8, "LC-ωPBE-D3(BJ)": -65.1, "ωB97M-V in C-PCM": -76.2}, "energy_without_thermal_terms_by_ωB97M-V_kJ_per_mol": -106.5, "centre": "Sn4", "centre's_charge": 1.1, "centre's_neighbours": [{"atoms": "Sn4–O3", "group": "OH(Sn), which leaves", "length_ang": 4.144, "bond_order": 0, "charge": -0.89, "hydrogen_bonds_accepted": 1}, {"atoms": "Sn4–O5", "group": "OH₂", "length_ang": 2.274, "bond_order": 0.37, "charge": -0.76, "hydrogen_bonds_accepted": 0}, {"atoms": "Sn4–O6", "group": "OH", "length_ang": 2.119, "bond_order": 0.57, "charge": -0.88, "hydrogen_bonds_accepted": 2}, {"atoms": "Sn4–O9", "group": "OH", "length_ang": 2.106, "bond_order": 0.59, "charge": -0.92, "hydrogen_bonds_accepted": 1}]}], "barrier": {"at_25_C_kJ_per_mol": {"ωB97M-V": 23.1, "PBE0-D3(BJ)": 24.0, "r²SCAN-D4": 24.0, "LC-ωPBE-D3(BJ)": 21.5, "ωB97M-V in C-PCM": 20.9}, "range_over_the_methods_kJ_per_mol": 3.1, "that_range_as_percent_of_ωB97M-V's_barrier": 13, "by_ωB97M-V_it_runs": "from the reactants' complex to held point 1", "its_parts_by_ωB97M-V_kJ_per_mol": {"energy_in_a_vacuum": 36.4, "the_continuum": 0.3, "zero_point_energy": -10.3, "thermal_enthalpy": 1.6, "minus_T_times_entropy": -4.9}, "the_same_rise_by_the_structures'_B3LYP-D4_kJ_per_mol": 25.6}, "rates": [{"celsius": 25, "barrier_by_ωB97M-V_kJ_per_mol": 23.1, "log10_of_the_rate_per_second_in_pure_water": {"ωB97M-V": 8.7, "PBE0-D3(BJ)": 8.6, "r²SCAN-D4": 8.6, "LC-ωPBE-D3(BJ)": 9.0, "ωB97M-V in C-PCM": 9.1}}, {"celsius": 80, "barrier_by_ωB97M-V_kJ_per_mol": 22.6, "log10_of_the_rate_per_second_in_pure_water": {"ωB97M-V": 9.5, "PBE0-D3(BJ)": 9.4, "r²SCAN-D4": 9.4, "LC-ωPBE-D3(BJ)": 9.8, "ωB97M-V in C-PCM": 9.8}}, {"celsius": 160, "barrier_by_ωB97M-V_kJ_per_mol": 21.9, "log10_of_the_rate_per_second_in_pure_water": {"ωB97M-V": 10.3, "PBE0-D3(BJ)": 10.2, "r²SCAN-D4": 10.2, "LC-ωPBE-D3(BJ)": 10.5, "ωB97M-V in C-PCM": 10.6}}], "net_reaction": {"about": "That bond's reaction with the neutral reagent, between separate molecules in the continuum with no explicit water, each at 1 mol/L but for water, which is pure. Against eight measured equilibria, ωB97M-V's net reactions are 28 kJ/mol (109%) too favourable for the four in which HF replaces a borate's OH, and 6 (47%) off on average for the rest.", "smiles": "O + [OH][Sn][O][Sn][OH] >> [OH][Sn][OH] + [OH][Sn][OH]", "free_energy_at_25_C_kJ_per_mol": {"ωB97M-V": -8.8, "PBE0-D3(BJ)": -6.0, "r²SCAN-D4": -8.3, "LC-ωPBE-D3(BJ)": -6.1, "CCSD(T)": -3.7, "ωB97M-V in C-PCM": 2.7}, "energy_without_thermal_terms_by_ωB97M-V_kJ_per_mol": 9.9}, "starts_in_the_search": 9725, "doubts": ["Some of these results are doubtful; see the notes after them."], "series": ["M(OH)–OMOH, in which what changes is the element M", "Sn(OH)–OSnOH with each etchant"], "structures_ang": {"the separate cluster": ["O 0.228 0.685 1.716", "Sn 0.809 2.214 0.467", "O 0.469 1.234 -1.282", "Sn 0.005 -0.604 -1.969", "O -0.589 -1.250 -0.079", "H -0.844 -2.186 -0.047", "H -0.078 -0.093 1.194"], "the reactants' complex": ["O -1.684 -0.965 0.445", "Sn -2.476 0.837 -0.772", "O -1.370 2.087 0.619", "Sn 0.609 1.914 1.611", "O 0.137 -0.110 2.054", "O 2.196 -1.378 -0.323", "O -0.776 0.666 -1.957", "O 1.353 1.165 -0.227", "O -0.185 -2.014 -1.631", "H -0.977 -0.656 1.119", "H -0.102 -0.223 2.988", "H 2.157 -1.708 0.587", "H 1.920 -0.420 -0.254", "H 0.693 -1.920 -1.193", "H 0.021 0.891 -1.417", "H -1.957 2.691 1.104", "H 2.008 1.771 -0.608", "H -1.191 -1.532 -0.202", "H -0.376 -1.095 -1.944"], "held point 1": ["O -0.852 -0.200 2.436", "Sn -1.746 -2.073 2.042", "O -2.949 -1.030 0.701", "Sn -1.018 1.225 -1.421", "O 0.801 1.930 -2.240", "O 2.571 1.453 -0.301", "O -0.277 -2.416 0.287", "O -0.006 1.427 0.633", "O -0.185 -0.715 -1.604", "H -0.261 -0.232 3.205", "H -3.636 -1.599 0.321", "H 2.983 0.592 -0.467", "H 0.744 2.858 -2.517", "H 2.033 1.649 -1.121", "H -0.228 -1.703 -0.462", "H 0.973 1.335 0.522", "H -0.313 0.762 1.347", "H 0.636 -2.594 0.566", "H 0.731 -0.670 -1.925"], "the products' complex": ["O -1.772 0.940 0.101", "Sn -0.976 1.788 -1.884", "O 0.993 1.263 -1.250", "Sn 0.632 -2.434 0.587", "O 1.756 -1.100 -0.873", "O -1.153 -1.564 -0.153", "O -1.200 -0.122 -2.672", "O -0.189 1.591 2.161", "O 0.823 -0.833 1.942", "H -1.239 1.283 0.874", "H -1.583 -0.058 0.081", "H 1.837 -1.482 -1.763", "H -1.895 -2.187 -0.118", "H 1.422 1.923 -0.684", "H 1.432 -0.112 -1.005", "H 0.487 2.226 1.882", "H -1.111 -0.784 -1.955", "H 1.482 -1.029 2.625", "H 0.254 0.690 2.104"]}, "notes_on_the_results": {"doubts": ["The highest point of the climb is held point 1, and no saddle, so the barrier is only a rough one."]}, "run_times": ["search by a learned potential (OrbMol-v2) plus a model of solvation, 5 runs (12 to 19 atoms): 147 to 1,001 s each on 16 vCPUs (AMD EPYC, Intel Xeon).", "convergence of saddles, with the descents to their ends, by B3LYP-D4 in C-PCM water, in PySCF, 2 runs (19 atoms): 524 to 755 s each on 8 vCPUs (Intel Xeon).", "relaxation of the lowest candidates by B3LYP-D4 in C-PCM water, in PySCF, 3 runs (19 atoms): 70 to 341 s each on 8 vCPUs (AMD EPYC, Intel Xeon).", "vibrations by B3LYP-D4 in C-PCM water, in PySCF, 4 runs (19 atoms): 349 to 629 s each on 16 vCPUs (AMD EPYC, Intel Xeon).", "def2-TZVPD single points in PySCF, in four functionals in SMD water, and in ωB97M-V also in C-PCM and a vacuum, 8 runs (3 to 19 atoms): 18 to 609 s each on 4 vCPUs (AMD EPYC).", "search by a learned potential (OrbMol-v2) plus a model of solvation, 3 runs (3 to 7 atoms): 10 to 157 s each on 4 vCPUs (AMD EPYC).", "relaxation of the lowest candidates by B3LYP-D4 in C-PCM water, in PySCF, 4 runs (3 to 12 atoms): 17 to 133 s each on 4 vCPUs (AMD EPYC, Intel Xeon).", "vibrations by B3LYP-D4 in C-PCM water, in PySCF, 4 runs (3 to 12 atoms): 7 to 235 s each on 4 vCPUs (AMD EPYC, Intel Xeon)."]}